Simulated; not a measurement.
{"formula": "Li2ZrO3", "space_group": "C2/c", "property": "relaxed structure and ground state", "method": {"name": "vdW-DF-cx", "program": "VASP 6.6.1", "in_general": "The crystal is relaxed with density functional theory in VASP, a plane-wave PAW code, using vdW-DF-cx, a nonlocal van der Waals functional, with spin. DFT starts from a learned potential's guess (PET-MAD or PET-OMat) where that lies near the starting structure, and from the starting structure too where the guess goes far. A few collinear magnetic orders are tried wherever a moment survives, and the relaxation keeps the starting symmetry unless such an order lowers it. All this is at 0 K, for perfectly ordered crystals, without zero-point energy, spin–orbit coupling or a Hubbard U. VASP gives the energies, forces and stresses, and our own optimiser moves the atoms and the cell, with the stress corrected for the finite cutoff."}, "values": {"volume_Å3_per_atom": 10.08, "density_g_per_cm3": 4.2, "formation_energy_eV_per_atom": -2.845, "band_gap_eV": 3.89, "least_direct_gap_eV": 3.92, "magnetic_order": "none"}, "structure": {"cell": {"a": 5.34, "b": 9.061, "c": 5.37, "beta": 111.36}, "sites": [["Li", "4e", 0, 0.2438, 0.25], ["Li", "4e", 0, 0.9233, 0.25], ["Zr", "4e", 0, 0.5914, 0.25], ["O", "4c", 0.25, 0.25, 0], ["O", "8f", 0.2312, 0.4242, 0.5089]], "relaxed_in": "vdW-DF-cx", "starting_structure": "a calculated one from the Materials Project", "before_relaxation": {"space_group": "C2/c", "cell": {"a": 5.349, "b": 9.029, "c": 5.385, "beta": 111.78}, "sites": [["Li", "4e", 0, 0.2403, 0.25], ["Li", "4e", 0, 0.9242, 0.25], ["Zr", "4e", 0, 0.5913, 0.25], ["O", "4c", 0.25, 0.25, 0], ["O", "8f", 0.2321, 0.4241, 0.5117]]}}, "notes_on_the_results": {"notes": ["Relaxed Li₂ZrO₃: space group C2/c, 12 atoms in the primitive cell, 10.08 Å³ per atom, 4.20 g/cm³", "Neighbours: Li1 has 6 O (2 at 2.17 and 4 at 2.21 Å) [LiO₆ octahedron, angles 85 to 94°]. Li2 has 6 O (2 at 2.07, 2 at 2.18 and 2 at 2.33 Å) [LiO₆ octahedron, uneven bonds, angles 86 to 96°]. Zr has 6 O (2 at 2.08, 2 at 2.09 and 2 at 2.12 Å) [ZrO₆ octahedron, angles 83 to 94°]. O1 has 2 Zr at 2.08 Å and 4 Li (2 at 2.18 and 2 at 2.21 Å). O2 has 4 Li at 2.07 to 2.33 Å and 2 Zr at 2.09 and 2.12 Å. The shortest Li–Li distance is 2.90 Å, Li–Zr 3.01 Å and Zr–Zr 3.15 Å.", "Formation energy: −2.845 eV per atom, from bcc Li (space group Im-3m), hcp Zr (space group P6_3/mmc) and O₂ molecules.", "Magnetism: no moments survive from a start with parallel spins.", "Band gap (vdW-DF-cx): 3.89 eV, indirect, from Γ to the zone-boundary point k = (0, 1, 0). The least direct gap is 3.92 eV, at the zone-boundary point k = (0, 1, 0). Here k is in the reciprocal axes of the conventional cell."]}, "run_times": {"this_calculation": ["VASP, vdW-DF-cx single point, 2 runs (12 atoms): 42 s (36 k-points, spin-polarised, light settings) and 69 s (180 k-points) on 16 vCPUs.", "The learned potential PET-OMat, finite-difference Hessian to precondition DFT's relaxation (12 atoms): 11 s on 4 vCPUs (AMD EPYC).", "VASP, vdW-DF-cx relaxation (12 atoms, 36 k-points, 3 steps): 3.2 min on 16 vCPUs (AMD EPYC).", "VASP, vdW-DF-cx single point with band energies (12 atoms, 84 k-points, bands at 160 k-points): 85 s on 16 vCPUs (AMD EPYC).", "Together these used 1.7 vCPU-hours."]}}